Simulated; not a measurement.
{"formula": "NH4(HF)3F", "space_group": "R3c", "property": "phonon spectrum", "method": {"name": "harmonic phonons by finite displacements in r²SCAN+rVV10", "program": "The DFT code for the forces and phonopy 4.13 for the interpolation, with our own scripts for the force constants and sums", "known_error": "In our tests of r²SCAN on insulators without moments, the highest optical frequency at Γ, without any longitudinal shift, was typically 1.3% from the measured one (91 crystals) and the entropy at 298 K 1.2% (62), with nine in ten within about 6 and 4%, but one soft polar mode was 30% too low."}, "notes": ["The force constants are from frozen waves at 4 distinct wavevectors, on a superlattice that is at least 11 Å across.", "The LO–TO splitting is from Born charges and ε∞ found by perturbation theory with r²SCAN.", "The optical frequencies at Γ are without the shift of the longitudinal modes.", "The sums over the modes are given whether or not the crystal survives to each temperature, and leave out anharmonicity and thermal expansion.", "The low modes, which move whole molecules or free atoms against one another, weren't tested against measurement.", "An instability between the calculated wavevectors could be missed, as could a weak one to a uniform strain.", "The Debye temperature is that of a Debye spectrum with the same mean frequency, and can lie far from the usual one, which rests on the sound waves.", "The dispersion's lines are in the reciprocal axes of the conventional cell, and run from Γ up to the wave that doubles the primitive cell. A point with * is interpolated, which is least sure for the lowest branches, and can make a real mode imaginary. At ζ = 0 the longitudinal modes have their shift for that direction.", "Wavevectors q are in the reciprocal axes of the conventional cell.", "The remaining notes are on the crystal's structure and ground state.", "In a crystal of molecules, the gap in r²SCAN+rVV10 was typically 35 to 45% narrower than by G₀W₀ in our tests."], "caution": "Some of these results are doubtful; see the notes after them.", "values": {"has_imaginary_modes": false, "highest_frequency_cm-1": 3433, "optical_frequencies_at_gamma_cm-1": [47, 47, 60, 82, 82, 88, 101, 101, 118, 118, 134, 146, 152, 152, 175, 199, 223, 223, 230, 249, 249, 322, 324, 372, 372, 378, 378, 400, 406, 406, 412, 412, 414, 835, 879, 906, 906, 943, 943, 947, 949, 991, 991, 1008, 1008, 1468, 1472, 1487, 1487, 1504, 1504, 1739, 1739, 1755, 1755, 2827, 2827, 2838, 2838, 3123, 3156, 3304, 3322, 3376, 3376, 3381, 3381, 3410, 3420], "highest_longitudinal_frequency_at_gamma_cm-1": 3433, "frequencies_at_zone_boundary_cm-1": {"q = (0, 1/2, 1)": [32, 54, 61, 63, 66, 68, 80, 82, 86, 92, 94, 102, 112, 117, 139, 152, 172, 184, 213, 226, 236, 246, 246, 250, 320, 336, 377, 377, 379, 381, 395, 399, 402, 404, 412, 429, 846, 864, 915, 924, 934, 940, 951, 966, 998, 1006, 1008, 1011, 1472, 1477, 1491, 1496, 1499, 1501, 1741, 1748, 1748, 1752, 2821, 2834, 2863, 2889, 3140, 3173, 3316, 3317, 3375, 3378, 3386, 3392, 3413, 3418], "q = (1/2, 0, 1/2)": [39, 39, 61, 61, 71, 71, 81, 81, 91, 91, 106, 106, 121, 121, 132, 132, 166, 166, 218, 218, 241, 241, 252, 252, 330, 330, 375, 375, 380, 380, 398, 398, 413, 413, 418, 418, 851, 851, 916, 916, 942, 942, 952, 952, 1002, 1002, 1014, 1014, 1471, 1471, 1494, 1494, 1503, 1503, 1746, 1746, 1748, 1748, 2829, 2829, 2891, 2891, 3148, 3148, 3314, 3314, 3377, 3377, 3393, 3393, 3418, 3418], "q = (0, 0, 3/2)": [56, 56, 56, 56, 76, 76, 84, 84, 84, 84, 107, 107, 130, 130, 130, 130, 170, 170, 231, 231, 239, 239, 239, 239, 314, 314, 379, 379, 379, 379, 407, 407, 409, 409, 409, 409, 862, 862, 928, 928, 928, 928, 971, 971, 1000, 1000, 1000, 1000, 1480, 1480, 1495, 1495, 1495, 1495, 1748, 1748, 1748, 1748, 2840, 2840, 2840, 2840, 3163, 3163, 3324, 3324, 3381, 3381, 3381, 3381, 3411, 3411]}, "dispersion_cm-1": {"(ζ, 0, 0)": {"ζ = 0": [0, 0, 0, 47, 49, 60, 82, 82, 88, 101, 101, 118, 118, 134, 146, 153, 153, 175, 199, 223, 230, 236, 249, 293, 322, 324, 372, 373, 378, 381, 400, 406, 410, 412, 414, 430, 835, 879, 906, 910, 943, 945, 947, 949, 991, 1002, 1008, 1021, 1468, 1472, 1487, 1498, 1504, 1507, 1739, 1739, 1755, 1755, 2827, 2837, 2838, 3009, 3123, 3156, 3304, 3322, 3376, 3377, 3381, 3410, 3419, 3420], "ζ = 3/4*": [37, 51, 56, 62, 64, 71, 76, 80, 89, 96, 96, 105, 116, 131, 134, 147, 163, 177, 225, 225, 234, 240, 246, 252, 322, 322, 375, 376, 380, 380, 399, 403, 405, 411, 414, 420, 851, 865, 915, 920, 938, 938, 951, 975, 995, 1007, 1007, 1009, 1474, 1477, 1492, 1493, 1499, 1501, 1743, 1746, 1749, 1751, 2826, 2840, 2848, 2872, 3142, 3173, 3318, 3319, 3376, 3380, 3382, 3390, 3413, 3419], "ζ = 3/2": [32, 54, 61, 63, 66, 68, 80, 82, 86, 92, 94, 102, 112, 117, 139, 152, 172, 184, 213, 226, 236, 246, 246, 250, 320, 336, 377, 377, 379, 381, 395, 399, 402, 404, 412, 429, 846, 864, 915, 924, 934, 940, 951, 966, 998, 1006, 1008, 1011, 1472, 1477, 1491, 1496, 1499, 1501, 1741, 1748, 1748, 1752, 2821, 2834, 2863, 2889, 3140, 3173, 3316, 3317, 3375, 3378, 3386, 3392, 3413, 3418]}, "(ζ, ζ, 0)": {"ζ = 0": [0, 0, 0, 47, 49, 60, 82, 82, 88, 101, 101, 118, 118, 134, 146, 153, 153, 175, 199, 223, 230, 236, 249, 293, 322, 324, 372, 373, 378, 381, 400, 406, 410, 412, 414, 430, 835, 879, 906, 910, 943, 945, 947, 949, 991, 1002, 1008, 1021, 1468, 1472, 1487, 1498, 1504, 1507, 1739, 1739, 1755, 1755, 2827, 2837, 2838, 3009, 3123, 3156, 3304, 3322, 3376, 3377, 3381, 3410, 3419, 3420], "ζ = 1/3*": [34, 49, 55, 58, 60, 71, 79, 79, 90, 93, 98, 113, 116, 122, 136, 140, 170, 176, 214, 227, 237, 244, 247, 249, 328, 330, 376, 377, 379, 381, 394, 398, 407, 411, 416, 425, 851, 854, 918, 920, 935, 940, 951, 960, 1001, 1004, 1009, 1013, 1471, 1474, 1494, 1496, 1499, 1502, 1744, 1746, 1749, 1750, 2823, 2837, 2871, 2900, 3142, 3167, 3313, 3317, 3375, 3379, 3387, 3398, 3412, 3419], "ζ = 1/2": [32, 54, 61, 63, 66, 68, 80, 82, 86, 92, 94, 102, 112, 117, 139, 152, 172, 184, 213, 226, 236, 246, 246, 250, 320, 336, 377, 377, 379, 381, 395, 399, 402, 404, 412, 429, 846, 864, 915, 924, 934, 940, 951, 966, 998, 1006, 1008, 1011, 1472, 1477, 1491, 1496, 1499, 1501, 1741, 1748, 1748, 1752, 2821, 2834, 2863, 2889, 3140, 3173, 3316, 3317, 3375, 3378, 3386, 3392, 3413, 3418]}, "(0, 0, ζ)": {"ζ = 0": [0, 0, 0, 47, 47, 82, 82, 83, 88, 101, 101, 118, 118, 134, 146, 153, 153, 175, 199, 223, 223, 249, 249, 281, 322, 324, 372, 372, 378, 378, 400, 406, 406, 412, 412, 414, 842, 879, 906, 906, 943, 943, 949, 991, 991, 1008, 1008, 1023, 1472, 1480, 1487, 1487, 1504, 1504, 1739, 1739, 1755, 1755, 2827, 2827, 2838, 2838, 3139, 3156, 3304, 3322, 3376, 3376, 3381, 3381, 3420, 3433], "ζ = 3/4*": [32, 32, 53, 53, 58, 78, 78, 79, 92, 102, 102, 117, 117, 122, 143, 143, 151, 175, 222, 231, 231, 246, 246, 257, 318, 320, 374, 374, 379, 379, 402, 407, 407, 412, 412, 412, 848, 876, 911, 911, 941, 941, 947, 991, 991, 1009, 1009, 1010, 1477, 1479, 1488, 1488, 1502, 1502, 1742, 1742, 1753, 1753, 2827, 2827, 2845, 2845, 3140, 3172, 3314, 3321, 3377, 3377, 3382, 3382, 3416, 3425], "ζ = 3/2": [56, 56, 56, 56, 76, 76, 84, 84, 84, 84, 107, 107, 130, 130, 130, 130, 170, 170, 231, 231, 239, 239, 239, 239, 314, 314, 379, 379, 379, 379, 407, 407, 409, 409, 409, 409, 862, 862, 928, 928, 928, 928, 971, 971, 1000, 1000, 1000, 1000, 1480, 1480, 1495, 1495, 1495, 1495, 1748, 1748, 1748, 1748, 2840, 2840, 2840, 2840, 3163, 3163, 3324, 3324, 3381, 3381, 3381, 3381, 3411, 3411]}}, "density_of_states": {"bin_width_cm-1": 200, "percent_of_modes": [25, 19, 6, 0, 12, 4, 0, 8, 6, 0, 0, 0, 0, 0, 6, 3, 8, 3]}, "mean_frequency_cm-1": 1108, "mean_frequency_by_element_cm-1": {"N": 641, "H": 1679, "F": 227}, "debye_temperature_of_the_mean_frequency_K": 2126, "widest_gap_cm-1": 1066, "branch_groups": [{"branches": 18, "range_cm-1": [0, 184], "kinetic_energy_percent": {"F": 88}}, {"branches": 6, "range_cm-1": [199, 293], "kinetic_energy_percent": {"N": 51, "F": 34, "H": 15}}, {"branches": 2, "range_cm-1": [314, 337], "kinetic_energy_percent": {"F": 85}}, {"branches": 4, "range_cm-1": [372, 382], "kinetic_energy_percent": {"H": 88, "F": 11}}, {"branches": 6, "range_cm-1": [394, 430], "kinetic_energy_percent": {"F": 54, "H": 44}}, {"branches": 2, "range_cm-1": [835, 879], "kinetic_energy_percent": {"H": 97}}, {"branches": 10, "range_cm-1": [906, 1023], "kinetic_energy_percent": {"H": 96}}, {"branches": 2, "range_cm-1": [1468, 1480], "kinetic_energy_percent": {"H": 87, "N": 13}}, {"branches": 4, "range_cm-1": [1487, 1507], "kinetic_energy_percent": {"H": 88, "N": 12}}, {"branches": 4, "range_cm-1": [1739, 1755], "kinetic_energy_percent": {"H": 100}}, {"branches": 4, "range_cm-1": [2821, 3009], "kinetic_energy_percent": {"H": 94}}, {"branches": 2, "range_cm-1": [3123, 3175], "kinetic_energy_percent": {"H": 95}}, {"branches": 2, "range_cm-1": [3304, 3324], "kinetic_energy_percent": {"H": 99}}, {"branches": 6, "range_cm-1": [3375, 3433], "kinetic_energy_percent": {"H": 92}}], "zero_point_energy_meV_per_atom": 206.1, "vibrational_free_energy_meV_per_atom": {"50 K": 206, "100 K": 204, "200 K": 195, "298 K": 181, "600 K": 114, "1000 K": -13}, "vibrational_entropy_J_per_K_mol_atoms": {"50 K": 2.2, "100 K": 5.7, "200 K": 11.5, "298 K": 16.0, "600 K": 25.8, "1000 K": 34.9}, "isochoric_heat_capacity_J_per_K_mol_atoms": {"50 K": 3.6, "100 K": 6.6, "200 K": 10.1, "298 K": 12.1, "600 K": 16.2, "1000 K": 19.3}, "isochoric_specific_heat_at_298_K_J_per_g_K": 1.5, "mean_on_site_force_constant_N_per_m": {"N": 1071, "H": 240, "F": 205}, "rms_displacement_along_one_axis_at_298_K_Å": {"N": 0.175, "H": 0.225, "F": 0.23}, "rms_displacement_along_one_axis_at_0_K_Å": {"N": 0.079, "H": 0.145, "F": 0.091}, "rms_displacement_by_axis_at_298_K_Å": {"N": {"c": 0.181, "perpendicular to c": 0.172}, "H": {"c": 0.239, "perpendicular to c": 0.217}, "F": {"c": 0.298, "perpendicular to c": 0.188}}}, "structure": {"cell": {"a": 7.616, "c": 11.594}, "sites": [["N", "6a", 0, 0, 0], ["H", "6a", 0, 0, 0.0883], ["H", "18b", 0.0077, 0.1899, 0.2574], ["H", "18b", 0.0119, 0.1332, 0.9718], ["F", "6a", 0, 0, 0.2472], ["F", "18b", 0.0151, 0.3214, 0.266]], "relaxed_in": "r²SCAN+rVV10", "starting_structure": "a measured one from the Crystallography Open Database"}, "ground_state": {"method": "r²SCAN+rVV10", "program": "dft", "energy_above_hull_meV_per_atom": 0, "magnetic_order": "none"}, "notes_on_the_results": {"notes": ["The zone's boundary is listed only where a wave doubles the cell. The softest mode there has 94% of its kinetic energy on F. F moves furthest.", "The displacements are rough, since they rest on long waves that slide layers, chains or molecules past one another.", "The remaining notes are on the crystal's structure and ground state.", "Its volume ends 8% smaller than in the measured structure from which it began. The calculation leaves out thermal and zero-point expansion."]}, "run_times": {"this_property": ["r²SCAN+rVV10 single point (24 atoms, 4×4×4 k-mesh): 10 s on 4 vCPUs (Intel Xeon).", "r²SCAN+rVV10 single point, 108 runs: from 3 s (24 atoms, 4×4×4 k-mesh) to 27 s (48 atoms, 32 k-points) on 16 vCPUs, summing to 18 min.", "r²SCAN DFPT permittivity and Born charges with their ground state (24 atoms, 50 k-points, further k-points of its own for the field's response): 12 s on 16 vCPUs (Intel Xeon).", "phonopy, phonon spectrum and thermal properties from given force constants (24 atoms): 5 s on 4 vCPUs (AMD EPYC).", "phonopy, phonon density of states from given force constants (24 atoms): 4 s on 4 vCPUs (AMD EPYC).", "phonopy, phonon dispersion from given force constants (24 atoms): 2 s on 4 vCPUs (AMD EPYC).", "Together these used 5.0 vCPU-hours."]}}